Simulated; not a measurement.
{"formula": "C16H20N10O8Zn", "space_group": "P-1", "property": "band gap under pressure", "method": {"name": "r²SCAN+rVV10, from cells of slightly less and more volume with the shape and atoms relaxed, at 0 K", "program": "dft", "known_error": "In our tests of r²SCAN on nine mostly stiff crystals without moments, the gap's dE/d ln V was on average 1.0 eV from the measured one and its dE/dP 7 meV per GPa, though a soft crystal's error per GPa can be many times that."}, "notes": ["Its molecules, chains or layers are only weakly bound to one another, so the modulus, and any slope per GPa, is rough.", "The remaining notes are on the crystal's structure and ground state.", "The gap in r²SCAN+rVV10 is typically 20 to 30% too narrow, by our tests."], "caution": "Some of these results are doubtful; see the notes after them.", "structure": {"cell": {"a": 6.883, "b": 9.172, "c": 10.194, "alpha": 66.81, "beta": 76.25, "gamma": 81.66}, "sites": [["Zn", "1a", 0, 0, 0], ["C", "2i", 0.1013, 0.8079, 0.8007], ["C", "2i", 0.1643, 0.0715, 0.6736], ["C", "2i", 0.1655, 0.7733, 0.6759], ["C", "2i", 0.1815, 0.664, 0.1529], ["C", "2i", 0.232, 0.0476, 0.543], ["C", "2i", 0.2331, 0.8943, 0.545], ["C", "2i", 0.2966, 0.1809, 0.4088], ["C", "2i", 0.3786, 0.5752, 0.1935], ["O", "2i", 0.0347, 0.5896, 0.1709], ["O", "2i", 0.194, 0.8137, 0.0996], ["O", "2i", 0.2187, 0.1602, 0.9447], ["O", "2i", 0.4484, 0.8961, 0.216], ["N", "2i", 0.1014, 0.9544, 0.7997], ["N", "2i", 0.2932, 0.3302, 0.3999], ["N", "2i", 0.3639, 0.4055, 0.2599], ["N", "2i", 0.3667, 0.1701, 0.277], ["N", "2i", 0.408, 0.3135, 0.1836], ["H", "2i", 0.0466, 0.7161, 0.9047], ["H", "2i", 0.1609, 0.1889, 0.6764], ["H", "2i", 0.1584, 0.6531, 0.6829], ["H", "2i", 0.1571, 0.2635, 0.8904], ["H", "2i", 0.2856, 0.8712, 0.4455], ["H", "2i", 0.3443, 0.1374, 0.8812], ["H", "2i", 0.3496, 0.8858, 0.1651], ["H", "2i", 0.423, 1.0022, 0.2208], ["H", "2i", 0.4229, 0.6151, 0.269], ["H", "2i", 0.4934, 0.6021, 0.0941]], "relaxed_in": "r²SCAN+rVV10", "starting_structure": "a measured one from the Crystallography Open Database"}, "values": {"gap_slope_with_pressure_meV_per_GPa": null, "gap_slope_with_log_volume_eV": null, "least_direct_gap_slope_with_log_volume_eV": null, "hydrostatic_bulk_modulus_GPa": 12.9}, "ground_state": {"method": "r²SCAN+rVV10", "program": "dft", "energy_above_hull_meV_per_atom": 223, "band_gap_eV": 3.55, "magnetic_order": "none"}, "notes_on_the_results": {"notes": ["With 2% less and more volume (steps of 0.02 in ln V), and the shape and atoms relaxed, the pressure changes by +0.24 and −0.27 GPa, which is a bulk modulus of 12.9 GPa. Each 1% of volume changes a by 0.21%, b by 0.40% and c by 1.11%, and the angles too.", "The r²SCAN+rVV10 gap changes by −12 meV when squeezed and by +21 meV when stretched. Those make no single slope. The squeezed side alone gives a dE/d ln V of 0.62 eV and the stretched side 1.05, and neither counts as a result.", "The least direct gap changes by +1 meV when squeezed and by +11 meV when stretched. Those make no single slope. The squeezed side alone gives a dE/d ln V of −0.04 eV and the stretched side 0.53, and neither counts as a result.", "Its elastic constants didn't settle whether the structure is mechanically stable, and these results are for it with its symmetry kept.", "The remaining notes are on the crystal's structure and ground state.", "Its volume ends 6% smaller than in the measured structure from which it began. The calculation leaves out thermal and zero-point expansion."]}, "run_times": {"this_property": ["r²SCAN+rVV10 relaxation in a fixed cell, 11 runs (55 atoms, 72 k-points): from 27 s (1 step) to 2.7 min (11 steps) on 16 vCPUs, summing to 16 min.", "r²SCAN+rVV10 single point with band energies, 3 runs (55 atoms, 24 k-points): from 13 s (bands at 57 k-points) to 17 s (bands at 80 k-points) on 16 vCPUs (AMD EPYC), summing to 44 s.", "Together these used 4.4 vCPU-hours."]}}